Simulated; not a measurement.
{"formula": "Y12Fe6In", "space_group": "Im-3", "property": "orbital make-up of the electronic states", "method": {"name": "r²SCAN, with Löwdin's projections of the states", "program": "our DFT code", "known_error": "In our tests on 61 crystals, our DFT code and VASP agreed within 0.05 eV on a centre and 1 point on a share nine times in ten, but another choice of orbitals often changes a share by 10 to 60% of itself, and typically moves a centre by 0.1 eV, or by 0.3 for an early metal's d and 0.7 for a metal's p."}, "notes": ["Our DFT code projects the states on free atoms' orbitals, made orthogonal by Löwdin's method, and our own script averages over energy, so counts and shares are approximate.", "A shell's centre is the mean energy of the middle 80% of its filled states, over all its element's atoms, and its marks are the means around their 10% and 90% points. Its count includes its share of the bonds, so a formally empty shell has one too.", "Energies are from the Fermi level, and states are counted down to −12 eV, or −17 for Y 4d, In 5s and In 5p. A shell may have gaps between its marks, so its centre is a mean and needn't be a level. Weight in a distant band can pull a mark far out, and the centre too.", "Densities of states are of both spins, and are converged to about 5%, except beside narrow peaks and in dips. Those at the Fermi level are averaged over about 0.1 eV, so beside a steep edge they take in its tail.", "The rest of the states lies in shells that aren't named, such as most elements' outer s, or in no orbital, as between the atoms. Most metals' empty p shells aren't projected on, so their neighbours' counts and shares take in part of that weight.", "The d shell of Y is wide enough to take in part of the neighbours' states, so its weight in the filled states and at the Fermi level can be too high.", "These states are calculated without spin–orbit coupling, which would split In 5p.", "The remaining notes are on the crystal's structure and ground state.", "r²SCAN puts the magnetic metals Cr, Fe and Co too low in energy beside many of their compounds, so one that has been made can seem unstable, most of all where that element is among its competing phases.", "r²SCAN can give a metal moments that are too large, or that the real one lacks, and can choose the wrong order."], "values": {"filled_shells": {"Y 4d": {"electrons_per_atom": 2.1, "centre_eV": -1.42, "lower_mark_eV": -3.1, "upper_mark_eV": -0.3}, "Fe 3d": {"electrons_per_atom": 6.8, "centre_eV": -2.23, "lower_mark_eV": -3.6, "upper_mark_eV": -0.8}, "In 5s": {"electrons_per_atom": 1.2, "centre_eV": -5.57, "lower_mark_eV": -6.1, "upper_mark_eV": -3.7}, "In 5p": {"electrons_per_atom": 2.7, "centre_eV": -1.5, "lower_mark_eV": -3.1, "upper_mark_eV": -0.5}}, "states_at_the_fermi_level_per_eV_per_atom": 0.84, "mean_states_per_eV_per_atom_in_ranges_from_the_fermi_level": {"−1.5 to 0 eV": 1.07, "−0.3 to 0 eV": 0.66, "0 to 0.3 eV": 0.96, "0 to 1.5 eV": 1.11}, "shares_at_the_fermi_level_percent": {"Y 4d": 60, "Fe 3d": 21, "In 5p": 2, "the rest": 16}, "states_at_the_fermi_level_per_eV_per_atom_of_its_element": {"Y 4d": 0.8, "Fe 3d": 0.56, "In 5s": 0.017, "In 5p": 0.36}}, "structure": {"cell": {"a": 9.839}, "sites": [["Y", "24g", 0, 0.193, 0.2963], ["Fe", "12e", 0.1112, 0, 0.5], ["In", "2a", 0, 0, 0]], "relaxed_in": "r²SCAN", "starting_structure": "a calculated one from the Alexandria database"}, "ground_state": {"method": "r²SCAN", "program": "our DFT code", "energy_above_hull_meV_per_atom": 83, "magnetic_order": "ferromagnetic"}, "notes_on_the_results": {"notes": ["Within 1.5 eV of the Fermi level the density of states, per eV and atom and averaged over about 0.1 eV, is highest (1.77) at −0.90 eV. It stays above half of that from −1.23 to −0.48 eV. Within 1.5 eV of the Fermi level it is lowest (0.38) at +0.55 eV."]}, "run_times": {"this_property": ["Our DFT code, r²SCAN single point with density of states (19 atoms, 5×5×5 k-mesh, 10×10×10 k-mesh for the density of states, spin-polarised): 3.0 min on 16 vCPUs (Intel Xeon)."]}}